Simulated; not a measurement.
{"formula": "FeSe2", "space_group": "Pa-3", "property": "surface energy and band edges", "of": {"face": "(1 1 1)", "terminations": ["half a plane of Fe, with Se at 0.44 Å beneath it as cut", "half a plane of Fe, with Se at 0.44 Å beneath it as cut"]}, "method": {"name": "r²SCAN on a slab, with HSE06 for the band edges that are marked so", "program": "dft", "known_error": "In our tests on ten faces, ionisation energies were on average 0.4 eV off in HSE06 and 0.8 in r²SCAN, and up to 1.1 and 1.7 too low (MgO), and seven faces' affinities 0.3 and 0.4 eV off on average, and up to 0.9 and 1.2; the surface energy is untested."}, "notes": ["The slab has no spin, so any moment that Fe would take up at the face is left out.", "The band edges are the crystal's own, and leave out the face's states in the gap, which either side may hold.", "The cut leaves half of one plane on each side, and a face that ends in a whole plane can have very different values.", "The cut breaks 20.8 Fe–Se (2.40 Å) bonds per nm², for the two new faces together.", "The slab's two sides end in the same planes, but their atoms may lie differently, so its energy and stress are their means, and any pair of numbers has one for each.", "The slab is bare and stoichiometric. A learned potential (PET-OMat) chose its cut and starting positions, from which r²SCAN relaxed it, with its middle held. A reconstruction may have been missed.", "The remaining notes are on the crystal's structure and ground state.", "A real form can lie above another if it is made at high pressure or temperature. DFT can also misrank two forms, as r²SCAN puts rutile above anatase, and hcp Co above bcc."], "caution": "Some of these results are doubtful; see the notes after them.", "structure": {"cell": {"a": 5.771}, "sites": [["Fe", "4a", 0, 0, 0], ["Se", "8c", 0.3775, 0.3775, 0.3775]], "relaxed_in": "r²SCAN", "starting_structure": "a calculated one from the Materials Project", "slab": {"atoms": 72, "thickness_A": 20.0, "surface_cell": {"a": 8.16, "b": 8.16, "gamma": 60.0}}}, "values": {"mean_surface_energy_J_per_m2": 1.2, "ionisation_energy_eV": [5.67, 5.63], "electron_affinity_eV": [5.21, 5.17], "ionisation_energy_hse06_eV": [6.46, 6.28], "electron_affinity_hse06_eV": [4.87, 4.7], "filled_surface_states_above_valence_top_eV": 0.49, "mean_tensile_surface_stress_averaged_over_directions_N_per_m": -0.9, "outer_atoms_move_out_from_slab_middle_A": [{"Fe": {"least": -1.25, "greatest": -1.11}}, {"Fe": {"least": -1.61, "greatest": -1.27}}]}, "ground_state": {"method": "r²SCAN", "program": "dft", "energy_above_hull_meV_per_atom": 52, "magnetic_order": "none"}, "notes_on_the_results": {"notes": ["Relaxing forms new Fe–Se bonds of 2.18 Å in place of severed ones.", "It moves Fe atoms by up to 1.8 Å, so the values are of a face that has rearranged, and may no longer end as it was cut.", "The slab has a gap of at most 0.2 eV, because its faces have states of their own or charge passes between them. Moments or a larger reconstruction could widen the gap and lower the energy.", "The band edges in HSE06 rest on its gap for the crystal, of 1.58 eV. If this gap lies between the filled and the empty d levels of Fe, HSE06 may overstate it, since in pyrite it sets such levels over 1 eV farther apart than GW does (Zhang and Jiang, 2021, Front. Chem. 9, 747972).", "The remaining notes are on the crystal's structure and ground state.", "Another structure of this formula, a measured one (COD 9017436) in space group Pnnm, lies 31 meV per atom below the crystal.", "In r²SCAN, a gap as narrow as this crystal's is often half the real one, or less."]}, "run_times": {"this_property": ["The learned potential PET-OMat, first guess at the structure, which DFT may not use (12 atoms): 10 s on 4 vCPUs (Intel Xeon).", "The learned potential PET-OMat, screening and relaxations of candidate slabs, 4 runs (at most 128 atoms): from 56 s (1 face) to 4.8 min (8 faces) on 16 vCPUs (AMD EPYC), summing to 8.4 min.", "r²SCAN relaxation in a fixed cell, 2 runs (cell with vacuum): 50 s (24 atoms, 16 k-points, 4 steps) and 2.2 min (36 atoms, 12 k-points, 6 steps) on 4 vCPUs (Intel Xeon 6975P-C).", "r²SCAN relaxation in a fixed cell, 4 runs (cell with vacuum): from 31 s (36 atoms, 16 k-points, 3 steps) to 4.1 min (60 atoms, 35 k-points, 5 steps) on 16 vCPUs (Intel Xeon), summing to 8.8 min.", "r²SCAN relaxation in a fixed cell (36 atoms, 35 k-points, cell with vacuum, 5 steps): 5 s on one H100 GPU.", "r²SCAN single point, 5 runs: from 12 s (12 atoms, 150 k-points) to 59 s (12 atoms, 1,120 k-points) on 4 vCPUs, summing to 2.8 min.", "r²SCAN single point, 8 runs (cell with vacuum): from 19 s (48 atoms, 4 k-points) to 3.6 min (60 atoms, 70 k-points) on 16 vCPUs, summing to 12 min.", "r²SCAN single point with band energies, 3 runs (cell with vacuum): from 2.2 min (36 atoms, 25 k-points, bands at 28 k-points) to 7.8 min (60 atoms, 70 k-points, bands at 22 k-points) on 16 vCPUs (Intel Xeon), summing to 16 min.", "r²SCAN single point with band energies (12 atoms, 5×5×5 k-mesh, bands at 1 k-point): 6 s on 4 vCPUs (Intel Xeon).", "HSE06 single point with band energies (12 atoms, 5×5×5 k-mesh, bands at 1 k-point): 33 s on 16 vCPUs (Intel Xeon).", "HSE06 single point, 3 runs (cell with vacuum): from 1.7 min (24 atoms, 9 k-points) to 6.9 min (36 atoms, 12 k-points) on 16 vCPUs (Intel Xeon), summing to 12 min.", "Together these used 16 vCPU-hours and 5 s of an H100.", "These runs were for 3 cuts of its faces together."]}}